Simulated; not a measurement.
{"property": "XPS core-level shifts at a defect", "host": "zinc-blende InP", "formula": "InP", "space_group": "F-43m", "defect": "Si on a site of In next to a vacancy of P", "symbol": "Si_In–v_P(0)", "charge": 0, "series": ["Core-level shifts of Si in zinc-blende InP", "Core-level shifts of the host's atoms around a guest on a site of In next to a vacancy of P in zinc-blende InP"], "method": "Every value is calculated by DFT, and not measured, in the plane-wave PAW program VASP 6.6.1. The cell has 216 sites, on a lattice from r²SCAN in our DFT code, with one mean-value k-point, a cutoff of 320 eV and the PAW files In, P_GW and Si_GW. The In that gets a hole has In_d instead, whose d shell is in the valence, both with the hole and without, but not in the relaxation or the table of atoms. The start is the lowest state of this charge in an earlier search of many sites, shapes and spins, in r²SCAN and HSE06. Its relaxation is in the meta-GGA r²SCAN, as a closed shell. That state's bonds, charges and core levels are used to choose at most three atoms, within 5.5 Å of the defect. On that structure, r²SCAN, the screened hybrid HSE06 and the GGA PBEsol give each one's binding energy as the difference of two total energies (ΔSCF), without and with a whole core hole. Its electron leaves the cell, the valence electrons relax, and the atoms and the other core electrons are held. The hole has no spin, and there is no spin–orbit coupling. Such an energy holds a constant of the PAW file, so only its shift is given, from a reference in the same supercell. Our own code aligns each cell with the perfect one by its far atoms' core levels, and takes out the potential of a charged defect's images, as Kumagai and Oba's point charges (Phys. Rev. B 89, 195205) in the crystal's calculated static permittivity. Bader charges are from critic2, with the smooth valence density summed in the whole density's basins, so they can differ from all-electron ones. The warm-ups start from neutral atoms' density, which in a charged cell draws a harmless warning from VASP's mixer (BRMIX).", "definitions": "A positive shift is to a higher binding energy. It's that between two peaks of one sample, with one Fermi level, in the limit of few defects. A defect that moves the Fermi level also moves all the peaks together, which isn't counted. A charged defect's own potential is counted, with no screening by free carriers or by a nearby defect of the other sign. The initial-state part is from the Kohn–Sham core level in the ground state, and the screening part is the rest, which is negative where the electrons screen the hole better than at the reference. The final state is the one that an SCF with a closed shell reached, and there are no satellites, widths or intensities. Few atoms lie beside a dilute defect, so a shift doesn't show that its peak could be seen. A small v is a vacancy.", "lab_check": "This method missed its lab check, whose mark was a mean miss of 25%. On 36 shifts of a host's atom with one or two known bonds changed, r²SCAN's mean miss was 0.63 eV, or 56% of the measured shifts' mean size (59% in HSE06 and 52% in PBEsol). Of the 34 that were measured at 0.3 eV or more, it gave 33 the right sign and 1 almost no shift, but it gave the smaller shift of Si–H in silicon the wrong sign. All are lines of O, C, Si, Ge or As, so no metal's line was checked, and none was measured at a lone defect in a bulk crystal. They are of the same bond at a surface, at an interface or in a film, where its strain, screening and charge differ. Our shift was too large in 13 of the 14 where our defect was charged (mostly O–H), and too small in 15 of the 22 where it was neutral. On 6 shifts between two forms of a guest, mostly in heavily doped or implanted samples, r²SCAN's mean miss was 2.55 eV (89%), with every sign right. Most of that miss is from two shifts in SiO₂ between forms of opposite charge, which it made about 2.5 times too large.", "known_error": "In our tests in r²SCAN, a cell about twice as large moved 35 shifts at 16 charged defects by a mean 0.02 eV (1.5% of their mean size) and at most 0.08, and 12 shifts at 6 neutral ones by a mean 0.04 eV (6%) and at most 0.15, at a deep defect in silicon. A cutoff of 600 eV with harder PAW files for the light elements moved 20 shifts by a mean 0.01 eV (0.7%). Like atoms' core levels in the perfect cells differ by up to 0.04 eV, and mostly by under 0.01, so a shift of under 0.1 eV means little. Searching 61 defects again, with three times the random moves, found a lower state at 7 of their 183 stable charges (4%).", "notes": ["Any electrons in the empty site are counted in its neighbours' Bader charges, and can be shared out unevenly among like atoms, so only their sum is reliable.", "With one k-point, atoms that should be alike beside a deep defect in silicon can differ in their places and shifts, and the most shifted of them is the one given. This host's narrow gap probably gives it the same error.", "In our tests on a few gas molecules, the frozen core of this PAW file for Si made Si 2p shifts about 10% larger than all-electron ΔSCF's in PySCF with bonds to F or Cl, and about 20% with bonds to O.", "In our tests on a few gas molecules, the frozen core of this PAW file for P made P 2p shifts about 8% larger than all-electron ΔSCF's in PySCF."], "lines": [{"line": "Si 2p", "atom": "Si1", "which": "the defect's own Si", "neighbours_in_r²SCAN": "3 P at 2.34 to 2.35 Å", "Bader_charge_in_r²SCAN_e": 0.97, "against": "the line of Si_In(+1) in the same crystal", "shift_eV": {"r²SCAN": -1.66, "HSE06": -1.68, "PBEsol": -1.45}, "agreement_between_methods": "The three methods agree on the sign. They span 0.23 eV, or 14% of their mean size.", "parts_in_r²SCAN_eV": {"initial_state": -1.62, "screening": -0.04}, "alignment_and_images_included_in_r²SCAN_eV": -0.21, "reference_sites_in_r²SCAN": [{"neighbours": "4 P at 2.30 Å", "Bader_charge_e": 1.84}]}, {"line": "In 3d", "atom": "In2", "which": "the In whose bonds the defect changes most, or one of several such, which is on or near a site of its own, 2.0 Å from the nearest part of the defect", "neighbours_in_r²SCAN": "3 P at 2.61 to 2.68 Å and 1 In at 3.04 Å", "Bader_charge_in_r²SCAN_e": 0.6, "against": "the line of In in the perfect crystal", "shift_eV": {"r²SCAN": -0.18, "HSE06": -0.15, "PBEsol": -0.17}, "agreement_between_methods": "The three methods agree on the sign. They span 0.03 eV, or 18% of their mean size.", "parts_in_r²SCAN_eV": {"initial_state": 0.02, "screening": -0.2}, "alignment_and_images_included_in_r²SCAN_eV": -0.05, "reference_sites_in_r²SCAN": [{"neighbours": "4 P at 2.56 Å", "Bader_charge_e": 0.82}]}, {"line": "P 2p", "atom": "P5", "which": "the P whose bonds the defect changes most, or one of several such, which is on or near a site of its own, 2.3 Å from the nearest part of the defect", "neighbours_in_r²SCAN": "1 Si at 2.34 Å and 3 In at 2.57 to 2.59 Å", "Bader_charge_in_r²SCAN_e": -0.97, "against": "the line of P in the perfect crystal", "shift_eV": {"r²SCAN": 0.18, "HSE06": 0.16, "PBEsol": 0.16}, "agreement_between_methods": "The three methods agree on the sign. They span 0.02 eV, or 12% of their mean size.", "parts_in_r²SCAN_eV": {"initial_state": 0.2, "screening": -0.02}, "alignment_and_images_included_in_r²SCAN_eV": -0.05, "reference_sites_in_r²SCAN": [{"neighbours": "4 In at 2.56 Å", "Bader_charge_e": -0.82}]}], "structure_in_r²SCAN": {"shape": "One Si lies on a 4-fold site of In, with 3 P at 2.34 to 2.35 Å. A 4-fold site of P is empty, 2.43 Å from the Si. Of the host's other atoms, these have drawn together: In–In from 4.18 to 3.04 Å.", "largest_force_eV_per_Å": 0.03, "triplet_above_the_closed_shell_at_this_structure_and_k_point_eV": 0.98, "references": {"Si_In(+1)": "One Si lies on a 4-fold site of In, with 4 P at 2.30 Å."}, "primitive_cell_Å": ["2.9534 -2.9534 0.0000", "-2.9534 0.0000 -2.9533", "2.9534 2.9534 0.0000"], "supercell_matrix": [[-3, -6, -3], [-3, 0, 3], [-3, 0, -3]], "nearest_image_Å": 17.7}, "run_times": ["r²SCAN relaxation in VASP, with core levels and a triplet's single point, 2 runs (215 to 216 atoms): 985 to 4,648 s each on 16 vCPUs (AMD EPYC).", "r²SCAN relaxation of the perfect cell in VASP, with core levels (216 atoms): 286 s on 16 vCPUs (Intel Xeon).", "r²SCAN single point in VASP, and its Bader charges in critic2, 3 runs (215 to 216 atoms): 388 to 446 s each on 16 vCPUs (AMD EPYC).", "r²SCAN single points without a core hole and with each, in VASP, from a semilocal warm-up, 5 runs (215 to 216 atoms): 690 to 1,925 s each on 16 vCPUs (AMD EPYC, Intel Xeon).", "HSE06 single point without a core hole, in VASP, from a semilocal warm-up, 5 runs (215 to 216 atoms): 1,470 to 3,039 s each on 16 vCPUs (AMD EPYC).", "HSE06 single point with a core hole, in VASP, from a semilocal warm-up, 6 runs (215 to 216 atoms): 1,499 to 2,738 s each on 16 vCPUs (AMD EPYC, Intel Xeon).", "PBEsol single points without a core hole and with each, in VASP, from a semilocal warm-up, 5 runs (215 to 216 atoms): 291 to 674 s each on 16 vCPUs (AMD EPYC).", "PBEsol single point without a core hole, in VASP, from a semilocal warm-up (216 atoms): 126 s on 16 vCPUs (Intel Xeon)."]}